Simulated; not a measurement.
{"formula": "BaSrLaBiO6", "space_group": "Pc", "property": "electric field gradients and quadrupole couplings", "method": {"name": "r²SCAN", "program": "dft", "known_error": "In our tests on 74 crystals, 83 quadrupole couplings of various elements lay typically 10% from the measured ones, and within 25% four times in five, though small ones can be far off."}, "notes": ["The gradients are for atoms at rest. Vzz is the tensor's principal value of largest size. A coupling is the size of eQVzz/h, for the isotope's tabulated quadrupole moment Q (Stone, IAEA, INDC(NDS)-0833, 2021, and for Bi arXiv:2503.19488). A site's number counts its element's sites in the structure's order. The gradients are calculated with harder PAW data than usual, which can change the gradients at elements other than Bi by about a tenth.", "Spin–orbit coupling is left out, which can move the gradients at and beside Bi. In our tests it moved some heavy elements' by next to nothing, and Bi's in Bi₂Se₃ by over half.", "The remaining notes are on the crystal's structure and ground state.", "The gap in r²SCAN is typically 20 to 30% too narrow, by our tests."], "caution": "Some of these results are doubtful; see the notes after them.", "structure": {"cell": {"a": 6.045, "b": 6.257, "c": 10.532, "beta": 124.62}, "sites": [["Ba", "2a", 0, 0.2166, 0], ["Sr", "2a", 0.2602, 0.2383, 0.7494], ["La", "2a", 0.5291, 0.3094, 0.4981], ["Bi", "2a", 0.7621, 0.2486, 0.2526], ["O", "2a", 0.1256, 0.2111, 0.4774], ["O", "2a", 0.4427, 0.3119, 0.0219], ["O", "2a", 0.5385, 0.0762, 0.3159], ["O", "2a", 0.6251, 0.4918, 0.8207], ["O", "2a", 0.8494, 0.0417, 0.6842], ["O", "2a", 0.9787, 0.456, 0.2049]], "relaxed_in": "r²SCAN", "starting_structure": "a calculated one from the Alexandria database"}, "values": {"sites": {"Ba": {"Vzz_1e21_V_per_m2": -10.5, "asymmetry": 0.45, "isotope": "137Ba", "quadrupole_coupling_size_MHz": 60.0, "highest_NQR_line_MHz": 31.0}, "Sr": {"Vzz_1e21_V_per_m2": -2.68, "asymmetry": 0.9, "isotope": "87Sr", "quadrupole_coupling_size_MHz": 19.8, "highest_NQR_line_MHz": 3.07}, "La": {"Vzz_1e21_V_per_m2": -13.3, "asymmetry": 0.94, "isotope": "139La", "quadrupole_coupling_size_MHz": 66.1, "highest_NQR_line_MHz": 12.8}, "Bi": {"Vzz_1e21_V_per_m2": -7.09, "asymmetry": 0.61, "Vzz_axis": "at 17° to its shortest bond (to O)", "isotope": "209Bi", "quadrupole_coupling_size_MHz": 72.4, "highest_NQR_line_MHz": 11.7}, "O1": {"Vzz_1e21_V_per_m2": 8.41, "asymmetry": 0.05, "isotope": "17O", "quadrupole_coupling_size_MHz": 5.2, "highest_NQR_line_MHz": 1.56}, "O2": {"Vzz_1e21_V_per_m2": 8.66, "asymmetry": 0.13, "isotope": "17O", "quadrupole_coupling_size_MHz": 5.36, "highest_NQR_line_MHz": 1.6}, "O3": {"Vzz_1e21_V_per_m2": 8.62, "asymmetry": 0.22, "isotope": "17O", "quadrupole_coupling_size_MHz": 5.34, "highest_NQR_line_MHz": 1.59}, "O4": {"Vzz_1e21_V_per_m2": 7.71, "asymmetry": 0.39, "isotope": "17O", "quadrupole_coupling_size_MHz": 4.78, "highest_NQR_line_MHz": 1.39}, "O5": {"Vzz_1e21_V_per_m2": 9.29, "asymmetry": 0.21, "isotope": "17O", "quadrupole_coupling_size_MHz": 5.75, "highest_NQR_line_MHz": 1.71}, "O6": {"Vzz_1e21_V_per_m2": 8.44, "asymmetry": 0.38, "isotope": "17O", "quadrupole_coupling_size_MHz": 5.22, "highest_NQR_line_MHz": 1.53}}}, "ground_state": {"method": "r²SCAN", "program": "dft", "energy_above_hull_meV_per_atom": 24, "magnetic_order": "none"}, "notes_on_the_results": {"notes": ["By Löwdin's projections, Bi's p orbital along the axis of Vzz holds 0.57 electrons, and the two across it 0.57 each on average. These counts move charge from anions to cations, so they compare only between sites with like neighbours, and to about 0.03 electron. In our tests an imbalance of under 0.2 electron followed the gradient poorly.", "Where the asymmetry is near 1, Vzz's sign and axis say little.", "The remaining notes are on the crystal's structure and ground state.", "Another structure of this formula, one from the Materials Project in space group P-1, lies 13 meV per atom below the crystal."]}, "run_times": {"this_property": ["r²SCAN single point with electric field gradients (20 atoms, 120 k-points, 800 eV cutoff): 44 s on 16 vCPUs (Intel Xeon).", "r²SCAN single point (20 atoms, 120 k-points): 34 s on 16 vCPUs (Intel Xeon).", "Together these used 21 vCPU-minutes."]}}